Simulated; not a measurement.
{"step": "CH2NH* → CH2N* + H*", "face": "Pt(111)", "about": "Part of a network of reactions for the thermal atomic layer deposition of Pt on itself. The slab was cut from the crystal at rev-vdW-DF2's lattice (a = 3.954 Å), and is 6.8 Å thick, with its lowest 50% of atoms held. In rev-vdW-DF2's tests of this slab with Cl, CO and an adatom, a finer k-mesh than the energies' moved an energy of adsorption by up to 0.02 eV (1.5%), a wider cell (where the site was the same) by 0.03 eV (1.7%), and more held layers by 0.04 eV (2.7%), where the percentages are of those energies' mean size.", "method": "Plane-wave PAW DFT in our DFT code. rev-vdW-DF2 made the structures and vibrations, from starts that learned potentials proposed, and r²SCAN+rVV10, optB88-vdW and RPBE are single points on those structures. optB88-vdW is close kin to rev-vdW-DF2, so their agreement shows little, and RPBE has no dispersion, so it binds large fragments too weakly. A star marks what is adsorbed. Each fragment is alone in its cell on a clean face, where a film that grows is crowded and rough. Energies are electronic, with no zero-point energy unless they say so. The slab is Pt76, with its lowest 38 atoms held, in a cell of 1.29 nm² by 25 Å, with a dipole correction. Its k-mesh is 2×2 shifted for structures and 3×3 shifted for energies, which are extrapolated from a Gaussian smearing of 0.2 eV. Each energy had a search for lower electronic states. rev-vdW-DF2's also tested for a magnet, and the other methods have spin only where it found one. Wavenumbers are with the slab held still, so by the reduced mass the stretch of a bond to one of its atoms is too low, by up to about half where that atom is much the lighter. Reactants and products are each at their lowest found, and apart, from runs that aren't among those timed here. Free molecules and solids were relaxed in rev-vdW-DF2 too, in cells and meshes of their own, and each method has one cutoff for them and the slab. Atoms count as bonded within 1.22 times the sum of their covalent radii plus 0.1 Å, and hollows of different stacking aren't told apart.", "search": "The learned potential PET-MAD began 18 scans and 40 guesses with the bonds half made, and refined the lowest, which it also tried at 24 other places. Another learned potential climbed from 32 copies of the lowest tops. DFT tried 4 of the lowest paths, and a lower one may exist. Moves between sites and conformers are taken to be faster than the step. One calculator jumped between all these structures, which is the likely cause of any warning on its trajectory's energy.", "known_errors": ["Against 15 barriers of small molecules on Ru, Rh, Ir and NiAl, derived from measurements (three are those of functionals that match molecular beams, one of them RPBE), the mean absolute error was 0.41 eV (46% of the mean size) in rev-vdW-DF2, 0.50 (55%) in r²SCAN+rVV10, 0.35 (39%) in optB88-vdW and 0.16 (18%) in RPBE. On average rev-vdW-DF2 put the 7 from the gas 0.56 eV (77%) too low, the 5 splittings on the surface 0.29 eV (31%) too low and the 3 recombinations 0.28 eV (22%) too high. In rev-vdW-DF2, 29 differences between them of over 0.2 eV (0.87 on average) were 58% off, and 86% had the right sign. So rev-vdW-DF2 missed our pass mark (0.2 eV and 25%, with differences under 50% off and 85% right in sign). RPBE met it. Trends between faces are barely tested. No measured case had a halogen, a precursor or a large ligand, or was on Mo or a silicide.", "A random 162 steps were searched again on PET-MAD alone, about three times as hard and from another seed. In rev-vdW-DF2 its top was over 0.1 eV lower (about 14% of a typical barrier) in 24, and that much higher in 11. Only 10 of the lower ones were converged saddles that lead to the products, and those were at most 0.5 eV lower.", "As a test of the program alone, VASP made r²SCAN+rVV10 single points on the same structures for 1099 steps of smaller fragments without spin. Its barriers differed from our DFT code's by a mean 0.004 eV (0.6% of their mean size), and by at most 0.03."], "outcome": "The top is a saddle that was converged on DFT's forces, with a negative curvature along its mode. DFT relaxations from its two sides gave the structures before and after it. Those could stop at 0.05 eV/Å, so either may be a shelf and no true minimum.", "top_above_the_reactants_eV": {"rev-vdW-DF2": 1.29, "r²SCAN+rVV10": 1.33, "optB88-vdW": 1.33, "RPBE": 1.32, "range": "0.04 eV, 3% of their mean size (0.04 eV without RPBE)"}, "top_above_the_free_molecule_eV": {"rev-vdW-DF2": -0.27, "r²SCAN+rVV10": -0.58, "optB88-vdW": -0.13, "RPBE": 0.71, "range": "1.29 eV, 305% of their mean size (0.45 eV without RPBE)", "signs": "differ, but only by RPBE's"}, "reaction_energy_eV": {"rev-vdW-DF2": 0.15, "r²SCAN+rVV10": 0.01, "optB88-vdW": 0.23, "RPBE": 0.26, "range": "0.25 eV, 154% of their mean size (0.22 eV without RPBE)", "signs": "too near zero to tell"}, "rates": {"about": "By transition-state theory, at kT/h over the highest in free energy of the top and the two sides, with no tunnelling, diffusion or count of equivalent paths. Where two fragments meet, a constant is per site, and is to be multiplied by both coverages. The adsorbate's atoms vibrate harmonically on a rigid slab, with imaginary modes and those under 50 cm⁻¹ raised to that, which understates the entropy of what is loosely bound.", "°C": [200, 300, 400], "forward": {"rev-vdW-DF2_zero_point_change_to_the_top_eV": -0.19, "rev-vdW-DF2_prefactor_over_the_top_at_300_°C_per_s": "2.4e+13", "log10_rate_constant_per_s": {"rev-vdW-DF2": [1.6, 3.7, 5.2], "r²SCAN+rVV10": [1.2, 3.4, 5.0], "optB88-vdW": [1.2, 3.4, 5.0], "RPBE": [1.3, 3.5, 5.0], "range": [0.4, 0.3, 0.2], "range_without_RPBE": [0.4, 0.3, 0.2]}}, "backward": {"rev-vdW-DF2_zero_point_change_to_the_top_eV": -0.01, "rev-vdW-DF2_prefactor_over_the_top_at_300_°C_per_s": "1.3e+13", "log10_rate_constant_per_s": {"rev-vdW-DF2": [1.0, 3.1, 4.7], "r²SCAN+rVV10": [-0.9, 1.6, 3.3], "optB88-vdW": [1.5, 3.6, 5.0], "RPBE": [1.9, 3.9, 5.3], "range": [2.8, 2.3, 2.0], "range_without_RPBE": [2.4, 2.0, 1.7]}}, "from_the_gas": {"about": "Of an ideal gas that is trapped at every collision, and then either leaves or takes this step, on 15 sites a nm².", "collisions_per_site_and_s_at_10_Pa": [15000.0, 14000.0, 13000.0], "log10_chance_per_collision": {"rev-vdW-DF2": [-0.8, -1.4, -1.7], "r²SCAN+rVV10": [0.0, 0.0, -0.1], "optB88-vdW": [-2.3, -2.6, -2.8], "RPBE": [-11.2, -10.0, -9.1], "range": [11.2, 10.0, 9.0], "range_without_RPBE": [2.3, 2.6, 2.7]}}}, "in_rev-vdW-DF2": {"apart": {"CH2NH*": "C to 1 Pt; N to 2 Pt", "CH2N*": "C to 1 Pt; N to 3 Pt", "H*": "H to 3 Pt"}, "along_the_path": {"before": {"eV_against_the_top_on_the_structures_mesh": -1.29, "parting_N4–H5_Å": 1.03, "bonded": "C to 1 Pt; N to 2 Pt"}, "top": {"eV_against_the_top_on_the_structures_mesh": 0.0, "parting_N4–H5_Å": 1.54, "bonded": "C to 1 Pt; N to 2 Pt; H to 1 Pt"}, "after": {"eV_against_the_top_on_the_structures_mesh": -0.92, "parting_N4–H5_Å": 2.61, "bonded": "C to 1 Pt; N to 3 Pt; H to 1 Pt"}}, "at_the_top": {"bonds_to_the_slab_Å": {"C1–Pt(s)": [2.1], "N4–Pt(s)": [2.02, 2.18], "H5–Pt(s)": [1.62]}, "own_bonds_Å": {"C1–H2": 1.1, "C1–H3": 1.1, "C1–N4": 1.39}, "bader_charge_e": -0.13, "bader_charges_e": {"C1": 0.34, "H2": 0.07, "H3": 0.08, "N4": -0.8, "H5": 0.18}, "work_function_eV": {"clean": 5.95, "with_it": 5.5}, "d_band_centre_of_the_bonded_atoms_when_clean_eV": -2.18, "largest_move_of_a_slab_atom_Å": 0.2, "wavenumbers_cm-1": "1083i 198 201 331 389 440 551 716 966 1077 1124 1398 1896 2949 3033", "structure_Å": "C1 0.00 0.00 1.98; H2 -0.94 0.12 2.54; H3 0.73 -0.67 2.46; N4 0.57 1.18 1.52; H5 -0.33 2.41 1.71; Pt(s) -0.42 -0.75 0.06; Pt(s) -0.72 2.25 0.14; Pt(s) 2.01 1.09 0.11"}}, "notes": ["No barrier was sought between the gas and its adsorbed state."], "run_times": ["a search for a fragment's poses with the learned potential PET-MAD (81 atoms): 147 s on 16 vCPUs (AMD EPYC).", "a search for a step's saddles with the learned potential PET-MAD (81 atoms): 705 s on 16 vCPUs (AMD EPYC).", "rev-vdW-DF2 search for a saddle and its ends in our DFT code, with the learned potential PET-MAD choosing the steps, 2 runs (81 atoms): 545 to 1,090 s each on 16 vCPUs (AMD EPYC).", "rev-vdW-DF2 relaxation of a slab in our DFT code (76 atoms): 85 s on 16 vCPUs (Intel Xeon).", "rev-vdW-DF2 single point on a slab in our DFT code, with a search for lower electronic states, 3 runs (76 to 81 atoms): 26 to 482 s each on 16 vCPUs (AMD EPYC).", "r²SCAN+rVV10 single point on a slab in our DFT code, with a search for lower electronic states, 2 runs (76 to 81 atoms): 201 to 551 s each on 16 vCPUs (AMD EPYC, Intel Xeon).", "optB88-vdW single point on a slab in our DFT code, with a search for lower electronic states, 2 runs (76 to 81 atoms): 94 to 106 s each on 16 vCPUs (AMD EPYC).", "RPBE single point on a slab in our DFT code, with a search for lower electronic states, 2 runs (76 to 81 atoms): 88 to 124 s each on 16 vCPUs (Intel Xeon).", "searches for saddles and their ends with a learned potential, and not DFT (81 atoms): 23 s on one shared H100.", "rev-vdW-DF2 force constants of an adsorbate by finite differences in our DFT code (81 atoms): 2,198 s on 16 vCPUs (Intel Xeon)."]}